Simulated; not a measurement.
{"formula": "Ca3Ge0.476Sn0.524O", "space_group": "Pm-3m", "property": "random alloy", "of": {"alloy": "Ca3Ge1-xSnxO", "x": 0.524}, "method": {"name": "r²SCAN on a special quasirandom cell of 105 atoms, at 0 K and without the entropy of mixing; the gap is HSE06's without spin–orbit coupling, self-consistent on one k-point, plus what a dense mesh adds in the end members, and with degenerate band edges averaged", "program": "The DFT code, and icet 4.0 for the arrangement", "known_error": "In our tests on 27 semiconductors to which it gave under 1 eV, HSE06 missed the measured gap by 0.2 eV on average; in 15 alloys, mostly of tetrahedral semiconductors, its bowing was 0.2 eV off on average."}, "notes": ["The distances are means over each shared site's 12 nearest atoms."], "caution": "Some of these results are doubtful; see the notes after them.", "values": {"band_gap_eV": 0.42, "band_gap_with_spin_orbit_eV": null, "gap_type": "direct", "valence_top_at": "Γ", "conduction_bottom_at": "Γ", "bowing_at_this_x_eV": 0.01, "end_members_gaps_in_this_structure_eV": {"Ca3GeO": 0.48, "Ca3SnO": 0.37}, "mixing_energy_meV_per_atom": 2.8, "interaction_parameter_eV_per_shared_site": 0.057, "formation_energy_eV_per_atom": -1.773, "density_g_per_cm3": 3.58, "volume_Å3_per_atom": 21.62, "volume_above_vegards_law_percent": 0.0, "mean_nearest_neighbour_distances_Å": {"Ca–Ge": 3.35, "Ca–Sn": 3.39}}, "structure": {"cell": {"a": 4.764}, "sites": [["Ca", "3c", 0, 0.5, 0.5], [{"Ge": 0.476, "Sn": 0.524}, "1a", 0, 0, 0], ["O", "1b", 0.5, 0.5, 0.5]], "relaxed_in": "r²SCAN", "starting_structure": "one between the relaxed Ca3GeO and Ca3SnO, both begun in the structure of Ca3GeO, which is a calculated one from the Materials Project"}, "ground_state": {"method": "r²SCAN", "program": "dft", "energy_above_hull_meV_per_atom": 3}, "notes_on_the_results": {"notes": ["The gap with spin–orbit coupling has no value, since the coupling may have inverted r²SCAN's bands, whose gap is 0.19 eV without it. Taken as it stands, the coupling's change of −0.09 eV would give 0.33 eV.", "By a learned potential, Ca3GeO would distort in this structure and gain 2 meV per atom. Its energy and volume leave that out, while the alloy's cell was free to distort, so the mixing energy may be too low, and the departure from Vegard's law may be the distortion's.", "The structure is the supercell's average, in Ca3GeO's symmetry, and the atoms lie up to 0.06 Å from its sites. A learned potential took the relaxation's first steps, and DFT finished it.", "The formation energy is relative to fcc Ca, diamond Ge, grey Sn and O₂ molecules."]}, "run_times": {"this_property": ["r²SCAN single point, 4 runs (5 atoms): from 4 s (108 k-points, light settings) to 6 s (500 k-points) on 4 vCPUs (AMD EPYC), summing to 21 s.", "r²SCAN relaxation (5 atoms, 256 k-points, 3 steps): 6 s on 4 vCPUs (AMD EPYC).", "r²SCAN single point with band energies, 4 runs (5 atoms, 256 k-points): from 5 s (bands at 2 k-points) to 8 s (bands at 55 k-points) on 4 vCPUs (AMD EPYC), summing to 23 s.", "The learned potential PET-MAD, first guess at the structure, which DFT may not use (5 atoms): 12 s on 4 vCPUs (AMD EPYC).", "r²SCAN single point, 6 runs (5 atoms): from 5 s (5×5×5 k-mesh, light settings) to 11 s (168 k-points) on 4 vCPUs (Intel Xeon), summing to 45 s.", "r²SCAN relaxation (5 atoms, 256 k-points, 4 steps): 8 s on 4 vCPUs (Intel Xeon).", "r²SCAN relaxation (105 atoms, 2×2×2 k-mesh, 4 steps): 2.5 min on 16 vCPUs (Intel Xeon).", "r²SCAN single point with band energies, 6 runs (5 atoms): from 4 s (256 k-points, bands at 3 k-points) to 11 s (256 k-points, bands at 72 k-points) on 4 vCPUs (Intel Xeon), summing to 39 s.", "r²SCAN single point with band energies (105 atoms, 1 k-point, bands at 1 k-point): 28 s on 16 vCPUs (Intel Xeon).", "The learned potential PET-MAD, relaxations of the shaken end members, with the choice of their supercell (105 atoms): 1.9 min on 4 vCPUs (Intel Xeon).", "HSE06 single point with band energies, 4 runs (5 atoms, bands at 1 k-point): from 5 s to 16 s (both of those: 128 k-points) on 16 vCPUs (AMD EPYC), summing to 35 s.", "icet and the learned potential PET-MAD, search for a special quasirandom structure, and its relaxation to start DFT from (105 atoms): 30 s on 4 vCPUs (Intel Xeon).", "r²SCAN+SOC single point with band energies, 2 runs (5 atoms, 21 k-points, bands at 1 k-point): 7 to 11 s each on 4 vCPUs (Intel Xeon).", "r²SCAN+SOC single point with band energies (105 atoms, 1 k-point, bands at 1 k-point): 80 s on 16 vCPUs (AMD EPYC).", "HSE06 single point with unfolded bands (105 atoms, 1 k-point, bands at 1 k-point): 27 min on 32 vCPUs (Intel Xeon).", "Together these used 16 vCPU-hours.", "Its runs, timed or not, include those on its pure end members."]}}